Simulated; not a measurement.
{"material": "amorphous Bi₅₄La₂₆Hf₂₀ oxide", "nominal_atomic_percent": {"Bi": 20.77, "Hf": 7.69, "La": 10.0, "O": 61.54}, "how_its_cells_were_made": "The learned potential PET-MAD-S 1.6 cooled 6 melts of about 100 atoms (starting temperature 4300 to 4500 K) at 95 to 98 K/ps, with its pressure corrected to DFT's, to 45% of their starting temperature, and then to 300 K in a few ps. VASP, in r²SCAN+rVV10 without spin, then relaxed each glass's atoms and volume at 0 K. Springs kept the hot anions from pairing. So fast a quench leaves more disorder than a real glass has, and the composition may really crystallise or unmix.", "cell": "Number 6 of 6. One cell's values scatter about the glass's.", "atoms_in_the_cell": {"Bi": 20, "Hf": 8, "La": 10, "O": 61}, "structure": {"method": "A learned potential's quench, last relaxed in r²SCAN+rVV10 by our DFT code.", "cubic_cell_side_angstrom": 11.794, "positions_angstrom": {"Bi": [[8.24, 0.31, 0.32], [1.36, 6.42, 0.19], [3.18, 8.76, 1.58], [10.15, 2.54, 3.52], [7.23, 4.25, 0.85], [1.3, 5.32, 4.29], [4.33, 3.86, 7.17], [7.68, 4.41, 8.31], [0.08, 10.75, 2.49], [3.42, 0.24, 7.91], [7.79, 6.39, 5.64], [4.83, 9.66, 10.41], [6.54, 3.0, 4.17], [1.92, 1.35, 4.28], [4.65, 8.22, 7.21], [10.79, 3.55, 7.0], [10.75, 0.99, 9.54], [10.14, 5.66, 2.06], [3.46, 3.5, 1.5], [8.03, 0.12, 5.09]], "Hf": [[9.52, 8.99, 3.76], [5.78, 9.64, 4.43], [1.91, 5.92, 7.68], [5.37, 11.79, 1.74], [1.53, 3.54, 9.9], [7.75, 7.68, 9.45], [10.69, 7.56, 6.97], [10.3, 9.35, 11.48]], "La": [[7.31, 8.31, 1.26], [1.74, 8.82, 5.06], [4.96, 6.19, 3.43], [4.98, 2.06, 10.33], [2.01, 0.48, 0.09], [11.26, 11.46, 6.48], [1.3, 9.05, 9.12], [7.37, 11.35, 8.51], [10.54, 5.83, 9.77], [4.56, 5.87, 10.54]], "O": [[9.81, 5.69, 7.28], [0.49, 4.41, 8.31], [5.39, 0.85, 8.14], [6.68, 9.23, 8.77], [11.62, 1.65, 7.75], [6.2, 4.78, 5.29], [9.69, 9.55, 1.57], [5.67, 4.02, 9.17], [2.52, 7.83, 7.28], [9.56, 8.03, 8.61], [2.74, 6.83, 3.93], [7.14, 1.04, 10.51], [5.14, 11.39, 3.61], [3.93, 10.5, 0.67], [0.09, 11.05, 9.02], [11.77, 1.98, 4.81], [9.16, 10.68, 10.52], [2.33, 5.52, 9.77], [6.85, 1.35, 1.79], [0.33, 6.28, 2.18], [9.82, 10.96, 4.49], [6.52, 6.07, 1.53], [7.9, 3.89, 2.85], [5.27, 3.82, 0.25], [4.05, 5.81, 7.88], [0.28, 4.71, 11.28], [3.03, 2.84, 8.59], [3.27, 8.25, 10.55], [10.59, 4.58, 3.8], [8.06, 5.6, 9.98], [0.09, 9.23, 6.83], [3.78, 9.95, 8.34], [11.62, 7.92, 10.89], [8.89, 2.47, 5.13], [0.5, 6.53, 5.82], [9.33, 8.18, 5.6], [4.12, 1.34, 1.01], [0.31, 7.03, 8.43], [0.26, 10.5, 0.31], [9.7, 3.44, 8.86], [3.33, 0.21, 9.99], [6.13, 7.6, 5.03], [2.87, 3.01, 11.25], [8.84, 7.89, 11.25], [3.4, 5.67, 0.93], [4.92, 3.85, 3.09], [2.44, 4.61, 6.15], [6.05, 7.73, 10.83], [2.09, 10.02, 2.81], [0.54, 1.88, 10.57], [9.02, 7.16, 2.94], [6.72, 10.64, 0.62], [1.33, 1.06, 2.32], [6.69, 10.47, 6.04], [7.57, 9.57, 3.41], [7.11, 6.57, 7.71], [4.06, 9.29, 5.47], [11.52, 8.92, 3.67], [5.05, 8.57, 2.6], [1.39, 11.33, 5.11], [8.96, 0.2, 7.0]]}}, "density": {"method": "The volume that VASP's r²SCAN+rVV10 gave after the learned potential's quench.", "known_error": "It was 4% from the measured density (root mean square) in 45 oxide glasses and dense films.", "g_per_cm3": 8.07}, "thermal_conductivity": {"method": "Calculated by the harmonic theory of Allen and Feldman, in r²SCAN+rVV10 without spin, by our plane-wave PAW DFT code. That relaxed the cell's atoms again at its volume, to 0.003 eV/Å, and found its force constants by perturbation theory, at 500 eV and Γ. They were interpolated to 4×4×4 wavevectors, with the long-ranged forces of the Born charges. A mode's diffusivity sums its couplings to the others by the heat flux, and we gave that sum's delta function a Gaussian's standard deviation of 0.81 meV, which is four spacings of the lower half of the modes. The modes have Bose–Einstein statistics, and the structure is frozen at every temperature. Anharmonicity, the long free paths of sound waves, any electrons' heat and a film's interfaces are left out.", "known_error": "It usually reads low, and it failed its check on films. For about 55 bulk oxide glasses at room temperature, it gave a median 0.8 of the measured value, and 0.65 to 1.1 for eight in ten. About a quarter of those were measured as diffusivities, which we multiplied by our own heat capacities. For 19 oxide and nitride films the median was 0.8 too, but that range was 0.5 to 1.6, and it predicted the changes between one laboratory's films no better than assuming none. In–Zn and In–Ga–Zn oxides read 0.45 to 0.75, and no oxide of Hf or Zr could be checked. Other temperatures are nearly unchecked, and the cold values can be much lower still, as Si₃N₄'s was at 100 K.", "at_300_k_w_per_m_k": 0.562, "along_x_y_and_z_at_300_k_w_per_m_k": [0.603, 0.56, 0.524], "by_temperature_w_per_m_k": {"100 K": 0.307, "150 K": 0.407, "200 K": 0.479, "250 K": 0.528, "300 K": 0.562, "400 K": 0.603, "500 K": 0.625, "600 K": 0.638}}, "dielectric_response": {"method": "Perturbation theory in r²SCAN+rVV10 by our DFT code, on a shifted 2×2×2 mesh, with the ions' part from the harmonic modes at Γ. One soft mode can dominate that part in a cell.", "known_error": "These weren't themselves checked against measurements. In 356 oxide cells both constants were a median 2% above those of a method in VASP, whose static constant erred by about 25% against measured oxides. That one was 1.6 to 1.8 times too high for five of nine films with much La or Zr, and only 0.4 to 0.6 of the four highest measured constants, those of Nb₂O₅, SrTa₂O₆, LaLuO₃ and a bismuth borate.", "electronic_dielectric_constant": 4.8, "static_dielectric_constant": 21.6, "mean_born_charges_e": {"Bi": 3.73, "Hf": 5.1, "La": 4.23, "O": -2.59}}, "run_times": ["r²SCAN+rVV10 relaxation, perturbation theory with a field and Allen–Feldman sums in our DFT code (99 atoms): 815 s on 16 vCPUs (AMD EPYC)."]}